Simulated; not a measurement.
{"material": "amorphous Hf₅₆Zr₃₃La₁₁ oxide", "family": "amorphous high-κ oxides", "design": {"base": "Hf", "second": "Zr", "second_percent": 33, "third": "La", "third_percent": 11, "fourth": null, "fourth_percent": 0, "nitrogen": 0}, "nominal_atomic_percent": {"Hf": 19.02, "La": 3.74, "O": 66.04, "Zr": 11.21}, "method": "One cell of this glass, which learned potentials quenched from the melt and DFT then relaxed. One cell's values scatter about the glass's. Springs kept the hot anions from pairing. So fast a quench leaves more disorder than a real glass has, and the composition may really crystallise or unmix. VASP then calculated the cells in r²SCAN+rVV10 at one k-point, without spin. A cell counts as relaxed if no force is over 0.15 eV/Å. A learned potential proposes how the ions follow a strain or a field, and directions in which it slides are pinned. That can leave one cell's modulus a fifth too high. The moduli are Voigt's averages, an upper bound. Neighbours are counted within 1.32 times the cation's usual distance to its three nearest anions, and their means are over the cations. The mean bond length averages each kind of bond's median. The formation energy is from the elements' crystals and molecules, whose runs had their own cutoff and k-meshes, with no correction. The electrons' responses are plain r²SCAN's. The spectrum is of independent electrons on a finer mesh, with the empty bands raised by HSE06's shift. Tauc's line is fitted where α is 30,000 to 200,000 per cm, and no gap is given where it ends well below the cells' lowest transitions. The index is at 633 nm, from ε∞ in a finite field, with that spectrum's dispersion.", "check_against_measurements": {"summary": "Against measurements on dense films and bulk glasses of oxides and oxynitrides, this method's mean error, and its root-mean-square error in a change, were: density 1% low and 5% (45 cases); Young's modulus 18% low and 21% (29 cases); index 1% high and 3% (34 cases); dielectric constant κ 3% low and 37% (76 cases); Tauc gap 13% low and 23% (31 cases, and 1 with no value). Over amorphous materials of all sorts, they were 1% high and 2% for 50 bond lengths, and 1% high and 13% for 53 coordination numbers. No formation energy or thermal conductivity was compared.", "properties": {"density": {"bar": "met", "least_change_taken_as_resolved": "12%"}, "Young's modulus": {"bar": "missed, with an error in a change of 21% (23% among films), against a bar of 11% and 64% for predicting no change", "least_change_taken_as_resolved": "26%"}, "refractive index": {"bar": "missed, with an error in a change of 4.1% among films, against a bar of 3.5% and 19% for predicting no change", "least_change_taken_as_resolved": "7%"}, "dielectric constant κ": {"bar": "missed, with an error in a change of 37% (45% among films), against a bar of 15% and 90% for predicting no change", "least_change_taken_as_resolved": "57%"}, "Tauc gap": {"bar": "missed, with an error in a change of 23%, against a bar of 9% and 39% for predicting no change", "least_change_taken_as_resolved": "26%"}, "mean bond length": {"bar": "missed, with an error in a change of 2.7% among films, against a bar of 2% and 22% for predicting no change", "least_change_taken_as_resolved": "4%"}, "mean coordination number": {"bar": "missed, with an error in a change of 13% (15% among films), against a bar of 10% and 69% for predicting no change", "least_change_taken_as_resolved": "17%"}}}, "known_limit": "In the comparison with measurements, five of nine films with much La or Zr had a calculated κ of 1.6 to 1.8 times the measured one, though two of LaLuO₃ had a third too little. So a rise in κ that comes from adding either may not be real.", "atoms_in_the_cell": {"Hf": 19, "La": 4, "O": 66, "Zr": 11}, "density_g_per_cm3": 7.603, "youngs_modulus_gpa": 117.066, "mean_coordination": 6.412, "mean_bond_length_angstrom": 2.173, "formation_energy_ev_per_atom": -3.705, "bulk_modulus_gpa": 97.537, "shear_modulus_gpa": 45.027, "failures": [], "structure_from_the_learned_potential": {"cubic_cell_side_angstrom": 10.973, "positions_angstrom": {"Hf": [[9.021, 6.657, 2.253], [9.985, 0.791, 10.772], [1.741, 7.211, 2.926], [3.095, 8.577, 7.88], [7.7, 3.771, 4.944], [8.533, 9.776, 8.512], [8.98, 0.247, 5.268], [3.782, 6.301, 10.716], [10.736, 9.87, 2.923], [10.478, 3.465, 7.998], [3.8, 1.303, 8.151], [7.097, 9.12, 3.252], [4.068, 1.555, 1.187], [5.97, 4.662, 2.085], [1.127, 1.945, 4.941], [0.775, 5.724, 0.179], [8.041, 6.996, 5.629], [6.148, 9.65, 6.59], [0.326, 8.098, 6.181]], "La": [[5.872, 4.312, 7.937], [6.314, 9.033, 10.942], [4.727, 1.899, 5.027], [1.656, 9.522, 10.909]], "O": [[8.936, 5.4, 4.114], [9.397, 3.761, 6.246], [10.389, 10.193, 0.978], [4.028, 5.525, 6.113], [1.69, 9.5, 6.646], [7.849, 8.42, 6.968], [1.894, 7.019, 7.365], [6.266, 8.043, 4.939], [8.725, 2.068, 0.955], [7.086, 3.852, 10.045], [10.927, 3.72, 0.228], [10.328, 10.831, 9.002], [6.026, 5.562, 3.794], [4.58, 8.297, 6.713], [3.164, 8.218, 4.158], [4.234, 0.671, 3.113], [3.75, 10.444, 0.835], [6.594, 2.936, 3.307], [4.788, 0.19, 6.756], [3.744, 8.137, 9.786], [8.042, 0.059, 7.004], [3.258, 5.792, 3.256], [9.231, 2.395, 9.395], [6.421, 2.922, 6.131], [8.627, 1.968, 4.312], [5.439, 6.069, 0.689], [4.355, 3.481, 2.025], [8.598, 7.887, 3.904], [0.804, 5.46, 2.219], [2.623, 10.54, 8.744], [0.819, 6.694, 4.744], [7.131, 5.397, 6.275], [0.576, 7.366, 9.922], [8.841, 10.623, 3.207], [5.254, 8.544, 2.485], [0.659, 0.537, 3.689], [7.969, 4.845, 1.637], [2.203, 2.33, 1.493], [6.722, 10.58, 1.844], [3.968, 5.465, 8.929], [9.898, 6.538, 6.578], [2.333, 1.181, 6.434], [7.728, 7.953, 1.562], [0.429, 3.542, 3.863], [9.704, 6.105, 0.283], [2.818, 2.914, 4.309], [0.966, 0.931, 10.822], [9.439, 4.972, 8.929], [8.385, 8.087, 9.705], [0.966, 4.044, 6.495], [6.849, 10.601, 4.769], [10.732, 7.809, 2.437], [3.72, 3.192, 7.467], [8.046, 10.93, 10.223], [1.005, 2.091, 8.54], [6.064, 1.812, 0.77], [1.141, 4.6, 9.081], [5.733, 1.848, 8.639], [1.766, 9.328, 2.367], [10.344, 9.534, 5.087], [2.284, 7.184, 0.886], [10.599, 1.2, 6.284], [10.314, 8.697, 7.857], [2.572, 4.671, 0.31], [6.362, 9.677, 8.652], [3.548, 1.923, 10.165]], "Zr": [[4.559, 6.78, 4.704], [9.834, 7.006, 8.974], [0.858, 0.184, 7.612], [10.709, 4.965, 5.066], [3.744, 9.755, 2.777], [2.581, 4.989, 7.458], [7.078, 1.808, 10.007], [8.932, 4.16, 10.891], [2.335, 3.996, 2.643], [7.593, 1.321, 2.449], [1.691, 2.803, 10.419]]}}, "structure_relaxed_by_dft": {"cubic_cell_side_angstrom": 10.947, "positions_angstrom": {"Hf": [[9.001, 6.647, 2.232], [9.946, 0.78, 10.771], [1.759, 7.216, 2.929], [3.119, 8.57, 7.841], [7.662, 3.792, 4.911], [8.53, 9.734, 8.507], [8.988, 0.287, 5.251], [3.763, 6.299, 10.67], [10.681, 9.836, 2.943], [10.446, 3.378, 7.937], [3.74, 1.284, 8.158], [7.093, 9.11, 3.246], [4.071, 1.568, 1.183], [5.952, 4.7, 2.069], [1.112, 1.998, 4.972], [0.771, 5.723, 0.2], [8.037, 6.991, 5.605], [6.157, 9.613, 6.571], [0.351, 8.067, 6.181]], "La": [[5.842, 4.303, 7.903], [6.276, 8.978, 10.912], [4.706, 1.827, 5.075], [1.628, 9.504, 10.897]], "O": [[8.916, 5.405, 4.09], [9.359, 3.769, 6.205], [10.35, 10.156, 1.001], [4.017, 5.487, 6.085], [1.717, 9.475, 6.614], [7.846, 8.385, 6.969], [1.911, 7.007, 7.352], [6.294, 8.056, 4.935], [8.698, 2.076, 0.951], [7.069, 3.831, 9.979], [10.898, 3.72, 0.237], [10.32, 10.78, 9.017], [6.064, 5.613, 3.769], [4.609, 8.207, 6.687], [3.169, 8.215, 4.163], [4.242, 0.691, 3.102], [3.742, 10.42, 0.828], [6.568, 2.982, 3.274], [4.723, 0.109, 6.784], [3.756, 8.126, 9.748], [8.059, 0.036, 6.99], [3.28, 5.79, 3.257], [9.217, 2.354, 9.356], [6.405, 2.913, 6.1], [8.583, 1.99, 4.285], [5.431, 6.112, 0.653], [4.35, 3.508, 1.981], [8.623, 7.893, 3.884], [0.815, 5.458, 2.223], [2.572, 10.492, 8.747], [0.827, 6.686, 4.727], [7.102, 5.404, 6.254], [0.596, 7.338, 9.892], [8.788, 10.604, 3.211], [5.246, 8.502, 2.512], [0.503, 0.574, 3.772], [7.941, 4.856, 1.614], [2.208, 2.333, 1.494], [6.676, 10.559, 1.839], [3.949, 5.433, 8.896], [9.892, 6.518, 6.556], [2.315, 1.148, 6.409], [7.717, 7.952, 1.559], [0.429, 3.55, 3.827], [9.674, 6.094, 0.259], [2.82, 2.885, 4.295], [0.949, 0.937, 10.829], [9.435, 4.914, 8.88], [8.354, 8.023, 9.657], [0.964, 3.96, 6.433], [6.813, 10.609, 4.776], [10.725, 7.782, 2.409], [3.699, 3.158, 7.422], [8.028, 10.884, 10.216], [1.048, 2.037, 8.521], [6.056, 1.812, 0.749], [1.129, 4.544, 9.02], [5.686, 1.814, 8.61], [1.741, 9.353, 2.422], [10.312, 9.518, 5.124], [2.294, 7.195, 0.898], [10.538, 1.284, 6.348], [10.315, 8.675, 7.852], [2.557, 4.674, 0.289], [6.352, 9.65, 8.638], [3.535, 1.913, 10.147]], "Zr": [[4.573, 6.788, 4.718], [9.818, 6.949, 8.935], [0.831, 0.142, 7.586], [10.682, 4.961, 5.036], [3.751, 9.748, 2.761], [2.567, 4.948, 7.428], [7.058, 1.785, 9.95], [8.91, 4.141, 10.847], [2.344, 3.997, 2.647], [7.549, 1.336, 2.441], [1.676, 2.799, 10.398]]}}, "run_times": ["melt and quench on the learned potential PET-MAD-S 1.6 (with VASP's single points, to correct its pressure), 6 runs (98 to 100 atoms): 7,110 to 9,488 s each on 4 vCPUs (AMD EPYC).", "r²SCAN+rVV10 relaxation in VASP, 6 runs (98 to 100 atoms): 499 to 4,974 s each on 16 vCPUs (AMD EPYC, Intel Xeon).", "r²SCAN response to a field in VASP, 4 runs (100 atoms): 1,990 to 4,044 s each on 16 vCPUs (AMD EPYC).", "r²SCAN+rVV10 force constants in VASP, 4 runs (100 atoms): 772 to 1,202 s each on 16 vCPUs (AMD EPYC).", "r²SCAN+rVV10 elastic constants in VASP, 6 runs (98 to 100 atoms): 1,135 to 3,195 s each on 16 vCPUs (AMD EPYC, Intel Xeon).", "HSE06 levels in VASP, 4 runs (100 atoms): 227 to 382 s each on 16 vCPUs (AMD EPYC, Intel Xeon).", "r²SCAN optical spectrum in VASP, 4 runs (100 atoms): 720 to 1,293 s each on 16 vCPUs (AMD EPYC, Intel Xeon)."]}